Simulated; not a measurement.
{"formula": "Sr3Si2As4", "space_group": "C2/c", "property": "Seebeck coefficient against doping and temperature", "of": {"carriers": "electrons"}, "method": {"name": "Boltzmann equation at a constant relaxation time, on r²SCAN's bands with spin–orbit coupling and without rVV10", "program": "The DFT code and BoltzTraP2 26.3.1", "known_error": "In our only tests with gaps over 1 eV in r²SCAN, on three oxides and TiCoSb, whose gaps reach 2.2 eV, it fell short of all 14 measured coefficients, typically by a third. Our checks add no k-points between the lines that a note describes, so a value can occasionally be off by several times what they show, above all where many bands cross near an edge, as in a supercell."}, "notes": ["Each mass is that of one parabolic band with as many electrons and the same conductivity or Seebeck coefficient.", "The values without an axis are for grains of all orientations side by side. In so low a symmetry the axes are the conductivity's principal ones, which are found anew at each doping and temperature.", "While one sign of carrier conducts, the coefficient depends on how the relaxation time changes with energy, and not on its length. The second set of values has scattering in proportion to the density of states, which in doped crystals missed measurements by more, nearly always falling short, and sometimes had the wrong sign.", "Doping only moves the Fermi level in the static crystal's bands, which is crude at 10²¹ per cm³. Phonon drag and polarons are left out, and whether the crystal can be so doped or so heated isn't calculated.", "The remaining notes are on the crystal's structure and ground state.", "The gap in r²SCAN+rVV10 is typically 20 to 30% too narrow, by our tests."], "structure": {"cell": {"a": 9.197, "b": 16.824, "c": 7.373, "beta": 122.49}, "sites": [["Sr", "4e", 0, 0.0582, 0.25], ["Sr", "4e", 0, 0.5655, 0.25], ["Sr", "4e", 0, 0.8136, 0.25], ["Si", "8f", 0.1514, 0.3209, 0.3441], ["As", "8f", 0.245, 0.4334, 0.2523], ["As", "8f", 0.2467, 0.1968, 0.2816]], "relaxed_in": "r²SCAN+rVV10", "starting_structure": "a measured one from the Crystallography Open Database"}, "values": {"net_doping_per_cm3": [1e+18, 1e+19, 1e+20, 1e+21], "seebeck_coefficient_microvolt_per_K": {"300 K": [-440, -247, -101, -35], "600 K": [-556, -360, -187, -63], "900 K": [-622, -430, -243, -86]}, "seebeck_coefficient_with_scattering_by_density_of_states_microvolt_per_K": {"300 K": [-387, -196, -40, -13], "600 K": [-473, -277, -98, -28], "900 K": [-532, -337, -152, -45]}, "seebeck_coefficient_by_axis_microvolt_per_K": {"best conducting": {"300 K": [-439, -247, -97, -22], "600 K": [-546, -350, -174, -47], "900 K": [-608, -413, -225, -69]}, "second": {"300 K": [-439, -246, -99, -42], "600 K": [-554, -359, -188, -73], "900 K": [-625, -433, -249, -98]}, "third": {"300 K": [-447, -257, -154, -51], "600 K": [-641, -446, -270, -81], "900 K": [-679, -503, -305, -99]}}, "conductivity_over_relaxation_time_1e18_per_ohm_m_s": {"300 K": [0.066, 0.66, 6.2, 44], "600 K": [0.061, 0.6, 5.7, 41], "900 K": [0.054, 0.53, 5.1, 38]}, "conductivity_over_relaxation_time_by_axis_1e18_per_ohm_m_s": {"best conducting": {"300 K": [0.12, 1.1, 11, 58], "600 K": [0.1, 1.0, 9.4, 53], "900 K": [0.085, 0.84, 7.8, 49]}, "second": {"300 K": [0.073, 0.73, 6.9, 54], "600 K": [0.067, 0.66, 6.3, 50], "900 K": [0.059, 0.59, 5.6, 47]}, "third": {"300 K": [0.0095, 0.094, 0.98, 21], "600 K": [0.013, 0.13, 1.5, 20], "900 K": [0.017, 0.17, 1.8, 18]}}, "undoped_seebeck_coefficient_microvolt_per_K": {"600 K": -499, "900 K": -430}, "undoped_seebeck_coefficient_with_scattering_by_density_of_states_microvolt_per_K": {"600 K": -756, "900 K": -576}, "undoped_seebeck_coefficient_by_axis_microvolt_per_K": {"best conducting": {"600 K": -951, "900 K": -668}, "second": {"600 K": -383, "900 K": -388}, "third": {"600 K": 360, "900 K": 62}}, "undoped_conductivity_over_relaxation_time_1e18_per_ohm_m_s": {"600 K": 6.8e-05, "900 K": 0.0065}, "undoped_conductivity_over_relaxation_time_by_axis_1e18_per_ohm_m_s": {"best conducting": {"600 K": 9.2e-05, "900 K": 0.0086}, "second": {"600 K": 7.5e-05, "900 K": 0.0072}, "third": {"600 K": 3.8e-05, "900 K": 0.0036}}, "undoped_carriers_of_each_sign_per_cm3": {"600 K": 820000000000000.0, "900 K": 9.3e+16}, "fermi_level_above_the_conduction_band_bottom_eV": {"300 K": [-0.06, 0.0, 0.11, 0.33], "600 K": [-0.19, -0.07, 0.07, 0.32], "900 K": [-0.35, -0.17, 0.02, 0.3]}, "conductivity_mass_in_electron_masses": {"300 K": [0.43, 0.43, 0.45, 0.64], "600 K": [0.46, 0.47, 0.49, 0.68], "900 K": [0.53, 0.53, 0.55, 0.74]}, "seebeck_mass_in_electron_masses": {"300 K": [0.66, 0.66, 0.78, 1.2], "600 K": [0.81, 0.82, 0.93, 1.1], "900 K": [0.94, 0.94, 0.99, 1.0]}, "highest_power_factor_over_relaxation_time_1e10_W_per_m_K2_s": {"300 K": 9.0, "600 K": 25, "900 K": 39}, "doping_at_that_power_factor_per_cm3": {"300 K": 4e+20, "600 K": 4e+20, "900 K": 4e+20}, "seebeck_coefficient_at_that_power_factor_microvolt_per_K": {"300 K": -66, "600 K": -118, "900 K": -151}, "with_a_coefficient_of_at_least_100_microvolt_per_K": {"highest_power_factor_over_relaxation_time_1e10_W_per_m_K2_s": {"300 K": 6.3}, "doping_at_that_power_factor_per_cm3": {"300 K": 1e+20}, "seebeck_coefficient_at_that_power_factor_microvolt_per_K": {"300 K": -101}}, "gap_of_these_bands_eV": 1.18}, "ground_state": {"method": "r²SCAN+rVV10", "program": "dft", "energy_above_hull_meV_per_atom": 0, "magnetic_order": "none"}, "notes_on_the_results": {"notes": ["The bands have a gap of 1.18 eV, against a gap of 1.20 eV without spin–orbit coupling.", "Within 0.3 eV of their bottom, the conduction bands have minima at Γ (one valley) and at a point near k = (0.17, 1, −0.5) (2 valleys, 0.16 eV higher). Here k is in the reciprocal axes of the conventional cell. Valleys with a barrier of under 15 meV between them count as one. Where two bands cross, the interpolation can make the crossing look like a valley.", "The sums count the calculated bands' states within 1.2 eV of the band edges, with BoltzTraP2's limit on the Fermi function's argument (fd._FD_XMAX) set to 60. For the second set, our script finds the mean squared velocity at each energy in bins of 0.005 meV, on up to eight randomly shifted k-meshes.", "BoltzTraP2 interpolated the bands from 800 k-points that symmetry leaves distinct, and misses further points near the edges by about 1 meV. The crystal's lattice planes lie up to 8.4 Å apart, so each k-point near a band edge was put on a line of 12 across the zone, at right angles to those planes. As a check, the sums were repeated with lines of half as many, and with a Fourier series that is smoother from one line to the next, each time with other random shifts. That changes the given tables of Seebeck coefficients and conductivities by 3% or less, with a coefficient's size taken as at least 86 μV/K and at most 500.", "The undoped values hang on the gap, and the coefficient above all on the assumption that electrons and holes have the same relaxation time. At 600 and 900 K they hold only for a perfect crystal, since a real one's defects can outnumber so few carriers. At 300 K so few carriers cross the gap that they aren't given.", "The highest power factor is sought among the dopings of 10¹⁷ to 10²¹ per cm³ that give the coefficient the carriers' own sign, and leave the Fermi level within 0.5 eV of the gap. At 300 K its coefficient is under 100 μV/K in size, so the carriers' own conduction of heat would leave a poor thermoelectric."]}, "run_times": {"this_property": ["r²SCAN single point (18 atoms, 3×3×3 k-mesh): 10 s on 4 vCPUs (AMD EPYC).", "r²SCAN single point (18 atoms, 90 k-points): 10 s on 16 vCPUs (AMD EPYC).", "r²SCAN single point with band energies (18 atoms, 3×3×3 k-mesh, bands at 66 k-points): 15 s on 16 vCPUs (AMD EPYC).", "r²SCAN single point with band energies (18 atoms, 3×3×3 k-mesh, bands at 5 k-points): 11 s on 4 vCPUs (AMD EPYC).", "r²SCAN+SOC single point with band energies (18 atoms, 3×3×3 k-mesh, bands at 32 k-points): 83 s on 4 vCPUs (Intel Xeon 6975P-C).", "r²SCAN+SOC single point with band energies, 5 runs (18 atoms, 3×3×3 k-mesh): from 2.3 min to 4.2 min (both of those: bands at 165 k-points) on 16 vCPUs, summing to 14 min.", "BoltzTraP2, band interpolation and Boltzmann transport, 3 runs (18 atoms, 15 bands): from 8 s to 12 s (both of those: 800 irreducible k-points) on 4 vCPUs (AMD EPYC), summing to 30 s.", "BoltzTraP2, band interpolation and search for valleys (18 atoms, 15 bands, 310 irreducible k-points): 3 s on 4 vCPUs (AMD EPYC).", "Together these used 4.1 vCPU-hours."]}}